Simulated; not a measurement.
{"formula": "Fe3B7O13F", "space_group": "R3c", "property": "electric field gradients and quadrupole couplings", "method": {"name": "r²SCAN+U (U = 2.5 eV on Fe)", "program": "dft", "known_error": "In our tests on 74 crystals, none a known magnet or with a U, 83 quadrupole couplings lay typically 10% from the measured ones, but small ones can be far off, and in four salts with nearly degenerate d orbitals Fe's Mössbauer splittings were mostly 1.6 to 3 times too large."}, "notes": ["The gradients are for atoms at rest. Vzz is the tensor's principal value of largest size. A coupling is the size of eQVzz/h, for the isotope's tabulated quadrupole moment Q (Stone, IAEA, INDC(NDS)-0833, 2021). A site's number counts its element's sites in the structure's order.", "The gradients are those of the magnetic state, whose order, uneven filling of the orbitals or slight distortion can give a site a gradient or an asymmetry that the structure's symmetry forbids. Where it makes a site's atoms differ, the largest is given. An NQR line leaves out the hyperfine field of that order, which would split it.", "The remaining notes are on the crystal's structure and ground state.", "In our tests on oxides, the gap in r²SCAN with a U missed measured ones by 0.5 eV on average, and was about as often too wide as too narrow.", "r²SCAN+U can choose the wrong magnetic order, or give one to a crystal that really has none."], "caution": "The crystal's structure or ground state is in some doubt; see the notes after the results.", "values": {"sites": {"Fe": {"Vzz_1e21_V_per_m2": 20.5, "asymmetry": 0.25}, "B1": {"Vzz_1e21_V_per_m2": 2.68, "asymmetry": 0.0, "Vzz_axis": "along c", "isotope": "11B", "quadrupole_coupling_size_MHz": 2.63, "highest_NQR_line_MHz": 1.31}, "B2": {"Vzz_1e21_V_per_m2": 0.47, "asymmetry": 0.17, "Vzz_axis": "towards a neighbouring O", "isotope": "11B", "quadrupole_coupling_size_MHz": 0.46, "highest_NQR_line_MHz": 0.231}, "B3": {"Vzz_1e21_V_per_m2": 0.67, "asymmetry": 0.1, "Vzz_axis": "towards a neighbouring O", "isotope": "11B", "quadrupole_coupling_size_MHz": 0.654, "highest_NQR_line_MHz": 0.328}, "O1": {"Vzz_1e21_V_per_m2": -10.7, "asymmetry": 0.0, "isotope": "17O", "quadrupole_coupling_size_MHz": 6.64, "highest_NQR_line_MHz": 1.99}, "O2": {"Vzz_1e21_V_per_m2": -8.86, "asymmetry": 0.6, "isotope": "17O", "quadrupole_coupling_size_MHz": 5.48, "highest_NQR_line_MHz": 1.55}, "O3": {"Vzz_1e21_V_per_m2": -9.32, "asymmetry": 0.74, "isotope": "17O", "quadrupole_coupling_size_MHz": 5.77, "highest_NQR_line_MHz": 1.59}, "O4": {"Vzz_1e21_V_per_m2": -9.71, "asymmetry": 0.57, "isotope": "17O", "quadrupole_coupling_size_MHz": 6.01, "highest_NQR_line_MHz": 1.71}, "O5": {"Vzz_1e21_V_per_m2": -7.9, "asymmetry": 0.77, "isotope": "17O", "quadrupole_coupling_size_MHz": 4.89, "highest_NQR_line_MHz": 1.34}, "F": {"Vzz_1e21_V_per_m2": -6.12, "asymmetry": 0.02}}}, "structure": {"cell": {"a": 8.563, "c": 21.191}, "sites": [["Fe", "18b", 0.0542, 0.5246, 0], ["B", "6a", 0, 0, 0.1123], ["B", "18b", 0.005, 0.4989, 0.2594], ["B", "18b", 0.0995, 0.204, 0.4808], ["O", "6a", 0, 0, 0.497], ["O", "18b", 0.0256, 0.2272, 0.9229], ["O", "18b", 0.0258, 0.4439, 0.6976], ["O", "18b", 0.0722, 0.3745, 0.1389], ["O", "18b", 0.1609, 0.0027, 0.6149], ["F", "6a", 0, 0, 0.3103]], "relaxed_in": "r²SCAN+U (U = 2.5 eV on Fe)", "starting_structure": "a guess, made by putting other elements into another crystal's structure, and relaxing or resizing it with learned potentials"}, "ground_state": {"method": "r²SCAN+U", "program": "dft", "energy_above_hull_meV_per_atom": 0, "magnetic_order": "antiferromagnetic", "kind_of_order_is_decided_in_this_method": false}, "notes_on_the_results": {"notes": ["By Löwdin's projections, B1's p orbital along the axis of Vzz holds 0.51 electrons, and the two across it 0.62 each on average; B2's p orbital along the axis of Vzz holds 0.58 electrons, and the two across it 0.59 each on average; B3's p orbital along the axis of Vzz holds 0.58 electrons, and the two across it 0.59 each on average. These counts move charge from anions to cations, so they compare only between sites with like neighbours, and to about 0.03 electron. In our tests an imbalance of under 0.2 electron followed the gradient poorly.", "The remaining notes are on the crystal's structure and ground state.", "The magnetic order is undecided, since the lowest states are too close to rank with confidence.", "The electrons with a U may settle in several states, and this is the lowest that a search found in this cell."]}, "run_times": {"this_property": ["r²SCAN+U single point with electric field gradients (48 atoms, 108 k-points, spin-polarised): 4.4 min on 16 vCPUs (AMD EPYC).", "r²SCAN+U single point (48 atoms, 108 k-points, spin-polarised): 6.5 min on 16 vCPUs (AMD EPYC).", "Together these used 2.9 vCPU-hours."]}}